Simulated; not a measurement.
{"material": "amorphous Ta₈₅Ti₁₅ oxide", "family": "optical oxide films and glasses", "design": {"base": "Ta", "second": "Ti", "second_percent": 15, "third": null, "third_percent": 0, "fourth": null, "fourth_percent": 0}, "nominal_atomic_percent": {"O": 70.8, "Ta": 24.82, "Ti": 4.38}, "method": "One cell of this glass, which learned potentials quenched from the melt and DFT then relaxed. One cell's values scatter about the glass's. Springs kept the hot anions from pairing. So fast a quench leaves more disorder than a real glass has, and the composition may really crystallise or unmix. VASP then calculated the cells in r²SCAN+rVV10 at one k-point, without spin. A cell counts as relaxed if no force is over 0.15 eV/Å. A learned potential proposes how the ions follow a strain or a field, and directions in which it slides are pinned. That can leave one cell's modulus a fifth too high. The moduli are Voigt's averages, an upper bound. Neighbours are counted within 1.32 times the cation's usual distance to its three nearest anions, and their means are over the cations. The mean bond length averages each kind of bond's median. The formation energy is from the elements' crystals and molecules, whose runs had their own cutoff and k-meshes, with no correction. The electrons' responses are plain r²SCAN's. The spectrum is of independent electrons on a finer mesh, with the empty bands raised by HSE06's shift. Tauc's line is fitted where α is 30,000 to 200,000 per cm, and no gap is given where it ends well below the cells' lowest transitions. The index is at 633 nm, from ε∞ in a finite field, with that spectrum's dispersion.", "check_against_measurements": {"summary": "Against measurements on dense films and bulk glasses of oxides and oxynitrides, this method's mean error, and its root-mean-square error in a change, were: density 1% low and 5% (45 cases); Young's modulus 18% low and 21% (29 cases); index 1% high and 3% (34 cases); dielectric constant κ 3% low and 37% (76 cases); Tauc gap 13% low and 23% (31 cases, and 1 with no value). Over amorphous materials of all sorts, they were 1% high and 2% for 50 bond lengths, and 1% high and 13% for 53 coordination numbers. No formation energy or thermal conductivity was compared.", "properties": {"density": {"bar": "met", "least_change_taken_as_resolved": "12%"}, "Young's modulus": {"bar": "missed, with an error in a change of 21% (23% among films), against a bar of 11% and 64% for predicting no change", "least_change_taken_as_resolved": "26%"}, "refractive index": {"bar": "missed, with an error in a change of 4.1% among films, against a bar of 3.5% and 19% for predicting no change", "least_change_taken_as_resolved": "7%"}, "dielectric constant κ": {"bar": "missed, with an error in a change of 37% (45% among films), against a bar of 15% and 90% for predicting no change", "least_change_taken_as_resolved": "57%"}, "Tauc gap": {"bar": "missed, with an error in a change of 23%, against a bar of 9% and 39% for predicting no change", "least_change_taken_as_resolved": "26%"}, "mean bond length": {"bar": "missed, with an error in a change of 2.7% among films, against a bar of 2% and 22% for predicting no change", "least_change_taken_as_resolved": "4%"}, "mean coordination number": {"bar": "missed, with an error in a change of 13% (15% among films), against a bar of 10% and 69% for predicting no change", "least_change_taken_as_resolved": "17%"}}}, "atoms_in_the_cell": {"O": 70, "Ta": 24, "Ti": 5}, "density_g_per_cm3": 6.51, "youngs_modulus_gpa": 58.055, "mean_coordination": 5.414, "mean_bond_length_angstrom": 1.933, "formation_energy_ev_per_atom": -3.037, "bulk_modulus_gpa": 34.652, "shear_modulus_gpa": 23.778, "failures": [], "structure_from_the_learned_potential": {"cubic_cell_side_angstrom": 11.393, "positions_angstrom": {"O": [[2.715, 8.614, 8.151], [10.527, 7.801, 2.35], [5.792, 6.885, 1.126], [0.663, 2.668, 7.462], [0.166, 7.293, 8.354], [7.739, 10.041, 6.888], [9.803, 3.18, 5.917], [0.489, 0.922, 5.43], [6.897, 8.017, 5.337], [4.755, 7.478, 9.434], [0.475, 10.098, 3.198], [3.491, 0.413, 11.26], [4.969, 8.33, 3.235], [7.233, 6.716, 10.485], [8.869, 3.051, 10.925], [9.55, 7.708, 5.065], [9.65, 3.222, 8.41], [3.86, 5.571, 1.725], [1.755, 2.13, 9.84], [7.146, 4.272, 7.221], [9.787, 5.781, 11.321], [5.273, 3.873, 3.626], [0.527, 7.094, 0.456], [2.006, 6.431, 9.88], [9.481, 0.355, 0.769], [6.19, 9.709, 0.388], [1.456, 4.095, 5.186], [9.057, 7.852, 7.475], [7.02, 8.982, 9.374], [5.322, 5.764, 5.963], [2.155, 8.164, 2.346], [4.304, 5.117, 8.501], [9.942, 8.047, 10.158], [6.848, 1.186, 0.138], [5.267, 11.271, 9.629], [6.484, 5.921, 3.617], [0.706, 1.576, 1.309], [7.306, 4.769, 0.979], [5.154, 3.253, 1.297], [0.769, 7.189, 5.192], [2.2, 10.279, 5.491], [7.211, 2.63, 4.824], [3.441, 6.49, 4.135], [5.025, 10.694, 7.068], [9.714, 10.548, 4.815], [5.215, 3.162, 6.346], [8.014, 8.663, 3.31], [0.779, 5.232, 2.836], [8.203, 5.332, 5.366], [11.098, 2.685, 3.646], [6.651, 4.026, 9.688], [4.891, 0.596, 1.971], [11.333, 9.419, 6.543], [8.839, 5.672, 8.89], [4.476, 2.343, 8.966], [2.651, 2.775, 2.646], [10.556, 5.598, 6.717], [4.604, 1.433, 4.494], [8.093, 0.198, 9.398], [2.62, 11.314, 8.208], [10.672, 1.271, 10.096], [3.97, 8.374, 0.352], [0.455, 10.093, 0.361], [0.162, 4.641, 9.695], [6.748, 1.21, 7.322], [9.204, 5.727, 2.812], [2.546, 6.11, 6.855], [4.206, 8.41, 6.096], [11.131, 4.026, 0.987], [6.883, 11.205, 4.659]], "Ta": [[4.415, 2.229, 2.804], [10.809, 7.553, 6.551], [0.177, 2.792, 5.576], [3.312, 9.943, 6.951], [3.244, 1.06, 9.532], [8.116, 4.739, 10.675], [0.8, 3.264, 2.315], [10.694, 5.867, 1.728], [11.386, 6.529, 10.069], [6.735, 10.945, 8.204], [7.988, 9.763, 4.954], [5.432, 0.003, 0.218], [0.255, 10.516, 5.046], [9.081, 4.547, 7.107], [5.688, 4.966, 1.953], [3.173, 6.78, 8.53], [5.46, 3.755, 8.188], [6.484, 4.424, 5.208], [11.367, 2.859, 9.174], [3.883, 7.467, 1.989], [5.771, 8.002, 10.915], [5.154, 7.371, 4.946], [8.441, 7.685, 9.19], [0.536, 8.836, 1.766]], "Ti": [[8.308, 6.98, 3.957], [6.154, 1.387, 5.532], [2.018, 5.911, 5.124], [11.204, 0.437, 0.299], [8.562, 1.224, 10.829]]}}, "structure_relaxed_by_dft": {"cubic_cell_side_angstrom": 11.33, "positions_angstrom": {"O": [[2.82, 8.48, 7.988], [10.478, 7.787, 2.299], [5.741, 6.805, 1.062], [0.598, 2.642, 7.468], [0.243, 7.193, 8.236], [7.627, 10.098, 6.865], [9.638, 3.047, 5.998], [0.481, 0.98, 5.356], [6.927, 7.97, 5.281], [4.843, 7.388, 9.299], [0.441, 10.083, 3.153], [3.45, 0.321, 11.32], [4.999, 8.311, 3.111], [7.284, 6.707, 10.435], [8.887, 3.042, 11.041], [9.596, 7.582, 4.949], [9.517, 3.273, 8.485], [3.8, 5.513, 1.652], [1.61, 1.988, 9.926], [7.061, 4.231, 7.154], [9.787, 5.75, 11.211], [5.233, 3.812, 3.598], [0.586, 7.082, 0.452], [2.086, 6.404, 9.822], [9.393, 0.306, 0.814], [6.261, 9.623, 0.436], [1.468, 4.03, 5.132], [9.066, 7.863, 7.366], [7.009, 8.978, 9.305], [5.29, 5.799, 5.919], [2.195, 8.223, 2.304], [4.356, 4.971, 8.477], [9.968, 8.014, 10.046], [6.753, 1.187, 0.184], [5.201, 11.111, 9.639], [6.412, 5.879, 3.555], [0.591, 1.557, 1.42], [7.238, 4.728, 0.925], [5.074, 3.163, 1.297], [0.874, 7.158, 5.128], [2.192, 10.306, 5.428], [7.092, 2.567, 4.895], [3.476, 6.465, 4.025], [4.981, 10.809, 6.976], [9.634, 10.534, 4.829], [5.069, 3.19, 6.298], [8.013, 8.681, 3.278], [0.779, 5.258, 2.868], [8.134, 5.299, 5.314], [10.886, 2.807, 3.662], [6.709, 3.891, 9.621], [4.895, 0.497, 2.079], [11.308, 9.352, 6.468], [8.758, 5.685, 8.778], [4.313, 2.271, 9.033], [2.604, 2.696, 2.691], [10.524, 5.503, 6.59], [4.503, 1.406, 4.564], [8.035, 0.27, 9.366], [2.547, 11.152, 8.241], [10.494, 1.245, 10.074], [3.984, 8.364, 0.269], [0.472, 10.059, 0.282], [0.226, 4.634, 9.6], [6.521, 1.414, 7.506], [9.13, 5.709, 2.723], [2.624, 6.001, 6.752], [4.255, 8.52, 5.901], [11.206, 4.057, 0.946], [6.768, 11.173, 4.602]], "Ta": [[4.368, 2.158, 2.836], [10.815, 7.478, 6.45], [0.106, 2.808, 5.566], [3.308, 9.937, 6.878], [3.129, 0.957, 9.596], [8.113, 4.704, 10.592], [0.78, 3.266, 2.371], [10.667, 5.873, 1.697], [0.083, 6.503, 9.984], [6.657, 10.958, 8.245], [7.899, 9.774, 4.927], [5.398, 11.269, 0.314], [0.252, 10.494, 4.993], [8.992, 4.53, 7.044], [5.62, 4.9, 1.906], [3.263, 6.654, 8.439], [5.452, 3.531, 8.167], [6.39, 4.405, 5.181], [11.245, 2.838, 9.172], [3.873, 7.423, 1.913], [5.794, 7.967, 10.816], [5.158, 7.366, 4.83], [8.446, 7.681, 9.088], [0.555, 8.831, 1.709]], "Ti": [[8.283, 6.973, 3.888], [6.012, 1.35, 5.616], [2.068, 5.834, 5.031], [11.111, 0.446, 0.312], [8.494, 1.249, 10.858]]}}, "run_times": ["melt and quench on the learned potential PET-MAD-S 1.6 (with VASP's single points, to correct its pressure), 6 runs (96 to 103 atoms): 4,967 to 9,710 s each on 4 vCPUs (AMD EPYC, Intel Xeon).", "r²SCAN+rVV10 relaxation in VASP, 6 runs (96 to 103 atoms): 467 to 3,101 s each on 16 vCPUs (AMD EPYC, Intel Xeon).", "r²SCAN response to a field in VASP, 4 runs (96 to 103 atoms): 2,566 to 3,704 s each on 16 vCPUs (AMD EPYC).", "r²SCAN+rVV10 force constants in VASP, 4 runs (96 to 103 atoms): 772 to 1,025 s each on 16 vCPUs (AMD EPYC, Intel Xeon).", "r²SCAN+rVV10 elastic constants in VASP, 6 runs (96 to 103 atoms): 1,279 to 1,786 s each on 16 vCPUs (AMD EPYC, Intel Xeon).", "HSE06 levels in VASP, 4 runs (96 to 103 atoms): 296 to 345 s each on 16 vCPUs (AMD EPYC, Intel Xeon).", "r²SCAN optical spectrum in VASP, 4 runs (96 to 103 atoms): 771 to 1,190 s each on 16 vCPUs (AMD EPYC, Intel Xeon)."]}